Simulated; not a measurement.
{"formula": "SrHfO3", "space_group": "Pnma", "property": "the band gap in LAK, TASK, mTASK or HLE17, semilocal stand-ins for a hybrid", "method": {"name": "a meta-GGA made for gaps, starting from the crystal as relaxed in r²SCAN", "program": "VASP 6.6.1", "settings": {"functional": "LAK"}, "run_in": "LAK", "in_general": "Each meta-GGA is self-consistent on the ground state's structure and magnetic order, without spin–orbit coupling. Against measured gaps, our mean signed errors for s–p semiconductors and for insulators over 4.5 eV were: TASK +0.1 and −0.5 eV, mTASK +0.4 and +0.5, LAK −0.2 and −2.4, HLE17 −0.3 and −1.7, and r²SCAN −0.6 and −2.5. All were low for oxides with empty d shells, and TASK averaged −0.7 in oxides and fluorides. VASP gives the levels, and our own scripts find the band edges. Any check in GPAW calls Libxc through a wrapper of our own for LAK and HLE17, and makes some of its PAW files afresh."}, "structure": {"cell": {"a": 5.798, "b": 8.164, "c": 5.768}, "sites": [["Sr", "4c", 0.0264, 0.25, 0.4943], ["Hf", "4a", 0, 0, 0], ["O", "4c", 0.4849, 0.25, 0.5694], ["O", "8d", 0.2176, 0.5365, 0.7175]], "relaxed_in": "r²SCAN", "starting_structure": "a calculated one from the Materials Project"}, "values": {"band_gap_in_LAK_in_eV": 4.98, "excess_of_the_least_direct_gap_over_the_band_gap_in_LAK_in_eV": 0.03}, "notes_on_the_results": {"notes": ["Band gap in LAK, by VASP, on the structure that r²SCAN gave: 4.98 eV, indirect, from the zone-boundary point k = (0.5, 0, 0.5) to Γ. The least direct gap is 5.02 eV, at Γ. Here k is in the reciprocal axes of the conventional cell.", "Band gap in r²SCAN itself, by our DFT code in the ground state: 4.78 eV, direct, at Γ."]}, "run_times": {"this_calculation": ["VASP, LAK ground state and band-edge search (20 atoms, 36 k-points): 7.6 min on 16 vCPUs (AMD EPYC)."]}}